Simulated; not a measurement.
{"material": "ZnO with Sr on 33.3% of the cation sites, stress-free", "series": ["ZnO with 16 X on cation sites, in a cell of 48 formula units, stress-free: the element X changes", "ZnO with n Sr on cation sites, in a cell of 48 formula units, stress-free: the number n changes"], "method": "Plane-wave PAW DFT in our DFT code, with static nuclei, in a neutral periodic cell of 48 formula units, Zn32Sr16O48. Structures were searched with the learned potential PET-MAD, which also proposed the steps, and relaxed on r²SCAN+rVV10's forces at the k-point (¼, ¼, ¼). Values in r²SCAN, PBEsol and LDA are each relaxed again in that functional, on its own lattice, and HSE06's are single points on the r²SCAN+rVV10 structures. Energies, gaps and charges are taken on four k-points that include Γ, after a search for lower electronic states, which also tries spin in the main method, and in the others if the gap is narrow. A gap is between the last filled and the first empty level there, a defect's included. The smooth cutoff is centred at 570 eV, or 510 eV in HSE06. The cell's size and c/a are free, and it keeps its hexagonal or cubic shape. The cations are in one fixed quasi-random arrangement. VASP 6.6.1 repeated the r²SCAN+rVV10 points at (¼, ¼, ¼) and 600 eV. Coordinations are Hoppe's effective ones, with their weighted bond lengths. The layered structure is the wurtzite's own cell, relaxed with each column's mean buckling held at zero, so it needn't be a minimum. Rock salt and zinc blende have a quasi-random arrangement of their own. Two cells' levels are lined up by the mean electrostatic potential at their O atoms. There is no vibrational, surface or interface energy.", "known_errors": ["The checks against measurements give mean differences, for r²SCAN+rVV10 unless another method is named. Our marks were set beforehand. A value's is in brackets, and changes between compositions or stresses have to be within 50% of their size, with 80% going the right way.", "The lattice constant a, against AlScN and GaScN films: 0.8% off on 13 values (mark 1%); the changes are 31% off; 9 of 9 go the right way. This met our marks.", "The ratio c/a, against AlScN, AlBN, GaScN and ZnMgO films: 0.9% off on 20 values (mark 1.5%); the changes are 33% off; 12 of 12 go the right way. This met our marks.", "The HSE06 gap, against AlScN, AlBN, AlYN and ZnMgO films: 12% off on 13 values (mark 10%); the changes are 39% off; 7 of 8 go the right way. This missed our marks.", "The dopant's share past which rock salt is lower than wurtzite, against where it first appears in films: 33% off on 4 values (mark 25%). This missed our marks. It's 49% against 35 to 40% in AlScN, 37% against 58% in ZnMgO, and 19% against 30% in AlCrN.", "Other dopants weren't checked, nor the effects of vacancies or strain.", "VASP's r²SCAN+rVV10 differs by 1% on 7 energies (of 339 meV per formula unit on average).", "In undoped crystals, on 33 energies (of 350 meV per formula unit on average), the differences from the RPA are 3% for r²SCAN+rVV10, 5% for r²SCAN, 9% for PBEsol, 6% for LDA and 4% for HSE06.", "A doped cell's stress-free phases are searched twice, the second time harder. So a lower form may remain.", "Another quasi-random arrangement of the dopants changed 36 energies between phases by 5% on average, and 27 meV per formula unit at most."], "doubts": ["Some of these results are doubtful; see the notes after them."], "energy_over_the_wurtzite_phase_meV_per_formula_unit": {"layered hexagonal (held flat)": {"r²SCAN+rVV10": 120.2, "LDA": 125.0, "HSE06": 129.3, "r²SCAN+rVV10 in VASP": 119.9, "methods_agree_on_the_sign": "yes among these, but the wurtzite phase isn't kept in r²SCAN and PBEsol"}}, "lowest_of_these": {"r²SCAN+rVV10": "wurtzite", "LDA": "wurtzite", "HSE06": "wurtzite", "r²SCAN+rVV10 in VASP": "wurtzite"}, "changes": {"from": "ZnO, stress-free", "the layered hexagonal (held flat) phase's energy over the wurtzite phase's, in meV per formula unit": {"r²SCAN+rVV10": 12.6, "LDA": 0.6, "HSE06": -1.9, "methods_agree_on_the_sign": "too close to tell among these, but the wurtzite phase isn't kept in r²SCAN and PBEsol"}, "the wurtzite phase's gap, in eV": {"r²SCAN+rVV10": 0.68, "LDA": 0.7, "HSE06": 0.53, "methods_agree_on_the_sign": "yes among these, but the wurtzite phase isn't kept in r²SCAN and PBEsol"}, "the wurtzite phase's last filled and first empty levels, in eV": {"HSE06": [-0.75, -0.22]}}, "phases": {"wurtzite": {"search": "PET-MAD relaxed 27 starts, of which 0 kept this phase, and r²SCAN+rVV10 refined 2.", "r²SCAN+rVV10": {"a_A": 3.456, "c_A": 5.414, "c_over_a": 1.566, "mean_u": 0.3889, "least_and_most_buckling_of_a_column_A": [0.21, 0.8], "volume_per_cation_site_A3": 28.0, "by_element": {"Zn": {"coordination": 3.9, "bond_A": 1.989, "bader_charge_e": 1.25}, "Sr": {"coordination": 4.2, "bond_A": 2.382, "bader_charge_e": 1.54}, "O": {"coordination": 3.2, "bond_A": 2.03, "bader_charge_e": -1.35}}}, "LDA": {"a_A": 3.411, "c_A": 5.362}, "gap_eV": {"r²SCAN+rVV10": 1.89, "LDA": 1.51, "HSE06": 3.1}}, "layered hexagonal (held flat)": {"r²SCAN+rVV10": {"a_A": 3.625, "c_A": 4.864, "c_over_a": 1.342, "mean_u": 0.5, "least_and_most_buckling_of_a_column_A": [0.0, 0.0], "volume_per_cation_site_A3": 27.68, "by_element": {"Zn": {"coordination": 3.7, "bond_A": 1.998, "bader_charge_e": 1.25}, "Sr": {"coordination": 4.8, "bond_A": 2.404, "bader_charge_e": 1.54}, "O": {"coordination": 3.1, "bond_A": 2.045, "bader_charge_e": -1.35}}}, "r²SCAN": {"a_A": 3.636, "c_A": 4.937}, "PBEsol": {"a_A": 3.629, "c_A": 4.896}, "LDA": {"a_A": 3.587, "c_A": 4.795}, "gap_eV": {"r²SCAN+rVV10": 1.83, "r²SCAN": 1.85, "PBEsol": 1.38, "LDA": 1.47, "HSE06": 3.0}, "last_filled_and_first_empty_levels'_shifts_from_the_wurtzite_phase_eV": {"HSE06": [0.11, 0.01]}}, "rock salt": {"search": "PET-MAD relaxed 27 starts, of which 0 kept this phase, and r²SCAN+rVV10 refined 2.", "not_found": "In r²SCAN+rVV10 it distorted past our own limit of 0.40 Å rms. It ended 0.56 Å rms from that lattice's sites. That end lies at +64.4 meV per formula unit from the wurtzite phase."}, "zinc blende": {"search": "PET-MAD relaxed 27 starts, of which 0 kept this phase, and r²SCAN+rVV10 refined 2.", "not_found": "In r²SCAN+rVV10 it distorted past our own limit of 0.40 Å rms. It ended 0.46 Å rms from that lattice's sites. That end lies at +21.2 meV per formula unit from the wurtzite phase."}}, "r²SCAN+rVV10_structure_of_the_wurtzite_phase": {"cell_A": [[10.369, 0.0, 0.0], [0.0, 11.973, 0.0], [0.0, 0.0, 10.827]], "fractional_positions": {"Zn": "0.0075 0.0289 0.9911; 0.1694 0.2418 0.9974; 0.9929 0.1487 0.2373; 0.9949 0.0200 0.4996; 0.1325 0.2584 0.4940; 0.9842 0.1706 0.7483; 0.1583 0.4108 0.7532; 0.9955 0.6703 0.2708; 0.1648 0.9367 0.2683; 0.9832 0.4976 0.5216; 0.9845 0.6744 0.7453; 0.1581 0.9197 0.7532; 0.3234 0.1652 0.2699; 0.5153 0.4068 0.2711; 0.5175 0.2437 0.4713; 0.3324 0.5041 0.0133; 0.4947 0.7428 0.9950; 0.5291 0.9139 0.2633; 0.5144 0.7449 0.5095; 0.5187 0.9068 0.7462; 0.8215 0.2500 0.9720; 0.6808 0.1481 0.2677; 0.6907 0.9880 0.4997; 0.8296 0.2427 0.5118; 0.6656 0.1523 0.7273; 0.8331 0.4104 0.7334; 0.6479 0.4985 0.9880; 0.8565 0.9158 0.2627; 0.6836 0.5067 0.5096; 0.8230 0.7516 0.5125; 0.6737 0.6678 0.7427; 0.8504 0.9280 0.7349", "Sr": "0.1547 0.4046 0.2219; 0.9767 0.4943 0.9684; 0.1120 0.7753 0.0296; 0.1462 0.7668 0.4937; 0.3508 0.9912 0.0122; 0.5065 0.2761 0.0382; 0.3667 0.0130 0.4932; 0.3093 0.1624 0.7384; 0.5277 0.3918 0.7370; 0.3527 0.6785 0.2432; 0.3262 0.4751 0.4855; 0.3342 0.6638 0.7626; 0.6862 0.0228 0.0043; 0.8344 0.3862 0.2659; 0.7895 0.7782 0.9789; 0.6983 0.6538 0.2449", "O": "0.0088 0.9942 0.1793; 0.1629 0.2094 0.1812; 0.9805 0.1734 0.4229; 0.1142 0.4128 0.4359; 0.0069 0.0155 0.6828; 0.1212 0.2644 0.6783; 0.9975 0.1883 0.9335; 0.1832 0.4067 0.9629; 0.9746 0.5279 0.1881; 0.1514 0.7689 0.2539; 0.9611 0.6497 0.4512; 0.1552 0.9599 0.4434; 0.9977 0.5011 0.7130; 0.1398 0.7612 0.7146; 0.9640 0.6760 0.9202; 0.1544 0.9474 0.9308; 0.3509 0.9979 0.2416; 0.5084 0.2322 0.2577; 0.3132 0.2125 0.4453; 0.5422 0.4084 0.4503; 0.3403 0.9651 0.7107; 0.5092 0.2074 0.6476; 0.3325 0.1779 0.9526; 0.4803 0.4433 0.9385; 0.3603 0.4788 0.2088; 0.5359 0.7757 0.1698; 0.3512 0.6740 0.4689; 0.5449 0.8966 0.4414; 0.3175 0.4719 0.7003; 0.5255 0.7523 0.6888; 0.3210 0.6707 0.9986; 0.5341 0.8909 0.9272; 0.6891 0.9920 0.2215; 0.8249 0.2082 0.1595; 0.6848 0.1512 0.4472; 0.8296 0.4058 0.4829; 0.6783 0.9921 0.6849; 0.8245 0.2463 0.6923; 0.6575 0.1902 0.9045; 0.7854 0.4018 0.9172; 0.6531 0.4658 0.1691; 0.8719 0.7703 0.1866; 0.6721 0.6625 0.4588; 0.8539 0.9107 0.4489; 0.6967 0.5159 0.6878; 0.8287 0.7635 0.6956; 0.6315 0.6482 0.9249; 0.8665 0.9520 0.9125"}}, "notes_on_the_results": {"doubts": ["In r²SCAN, the wurtzite phase had 1 of its 24 columns turn over. It ended with a mean buckling of 0.58 Å, 0 columns flat, and its atoms 0.30 Å rms sideways from their sites.", "In PBEsol, the wurtzite phase had 1 of its 24 columns turn over. It ended with a mean buckling of 0.58 Å, 0 columns flat, and its atoms 0.29 Å rms sideways from their sites."]}, "run_times": ["one phase's search with PET-MAD, and its r²SCAN+rVV10 relaxations in our DFT code, 6 runs (96 atoms): 138 to 538 s each on 8 vCPUs (AMD EPYC, Intel Xeon).", "one route's r²SCAN+rVV10 relaxations and elastic bands in our DFT code, with starts and steps from PET-MAD (96 atoms): 1,947 s on 8 vCPUs (Intel Xeon).", "r²SCAN+rVV10 single points in our DFT code, with a search for lower electronic states and Bader charges (96 atoms): 683 s on 8 vCPUs (AMD EPYC).", "the phases, bands and saddle relaxed again in r²SCAN, in our DFT code, with steps from PET-MAD (96 atoms): 468 s on 8 vCPUs (Intel Xeon).", "r²SCAN single points in our DFT code, with a search for lower electronic states (96 atoms): 62 s on 8 vCPUs (Intel Xeon).", "the phases, bands and saddle relaxed again in PBEsol, in our DFT code, with steps from PET-MAD (96 atoms): 114 s on 8 vCPUs (AMD EPYC).", "PBEsol single points in our DFT code, with a search for lower electronic states (96 atoms): 28 s on 8 vCPUs (AMD EPYC).", "the phases, bands and saddle relaxed again in LDA, in our DFT code, with steps from PET-MAD (96 atoms): 619 s on 8 vCPUs (AMD EPYC).", "LDA single points in our DFT code, with a search for lower electronic states (96 atoms): 96 s on 8 vCPUs (Intel Xeon).", "HSE06 single points in our DFT code, with a search for lower electronic states (96 atoms): 999 s on 16 vCPUs (AMD EPYC)."]}